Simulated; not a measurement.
{"formula": "La2O3", "space_group": "P-3m1", "property": "the elastic constants, and the bulk, shear and Young's moduli, in HSE06+D3", "method": {"name": "small strains in HSE06, starting from the crystal as relaxed in HSE06+D3", "program": "dft", "run_in": "HSE06+D3", "as_run": ["The DFT code strained the relaxed crystal in HSE06+D3. Its stresses are corrected for a coarse k-mesh by runs of r²SCAN+rVV10."], "by_quantity": ["bulk modulus: HSE06+D3, Hill's mean"], "in_general": "The crystal is relaxed in HSE06, with D3 dispersion if its ground state is in HSE06+D3 or has layers, chains or molecules, and strained slightly along each independent direction, in its magnetic order. Each cell's atoms are relaxed on a coarse k-mesh, and r²SCAN's change of stress on a fine one corrects for that, except in magnetic, correlated or nearly gapless insulators. The moduli are Hill's means at 0 K. The DFT code relaxes the crystal and each strained cell's atoms, and gives the stresses. Our own scripts combine them and fit the constants."}, "notes": ["The DFT code strained the relaxed crystal in HSE06+D3. Its stresses are corrected for a coarse k-mesh by runs of r²SCAN+rVV10."], "caution": "Some of these results are doubtful; see the notes after them.", "values": {"bulk_modulus_in_HSE06+D3_in_GPa": 131, "shear_modulus_in_HSE06+D3_in_GPa": 50, "Young's_modulus_in_HSE06+D3_in_GPa": 132}, "structure": {"cell": {"a": 3.895, "c": 6.009}, "sites": [["La", "2d", "1/3", "2/3", 0.2449], ["O", "1a", 0, 0, 0], ["O", "2d", "1/3", "2/3", 0.6467]], "relaxed_in": "HSE06+D3", "starting_structure": "a calculated one from the Materials Project"}, "notes_on_the_results": {"notes": ["Elastic constants in GPa (atoms relaxed under strains of about 1%, x along a and y in the plane of a and b): C₁₁ = 231, C₁₂ = 137, C₁₃ = 91.5, C₃₃ = 139, C₄₄ = 73.4, C₁₄ = 30.6.", "A polycrystal, by Hill's mean: bulk modulus 131 GPa, shear modulus 49.7 GPa, Young's modulus 132 GPa, Poisson's ratio 0.33. The crystal is so anisotropic that the mean is only a rough guide, since Reuss's and Voigt's bounds put the shear modulus between 41.8 and 57.6 GPa.", "Held at HSE06+D3's lattice and not its own, and with its atoms relaxed, r²SCAN+rVV10 gives a bulk modulus of 141 GPa and a shear modulus of 50.9 GPa."]}, "run_times": {"this_calculation": ["r²SCAN+rVV10 relaxation in a fixed cell for the elastic constants (5 atoms, 288 k-points, 4 steps): 12 s on 4 vCPUs (AMD EPYC).", "r²SCAN+rVV10 relaxation in a fixed cell for the elastic constants, 4 runs (5 atoms, 288 k-points, 4 steps): 6 to 12 s each on 16 vCPUs, summing to 36 s.", "HSE06+D3 relaxation in a fixed cell for the elastic constants, 4 runs (5 atoms, 48 k-points): from 7 s to 14 s (both of those: 2 steps) on 16 vCPUs (Intel Xeon), summing to 39 s.", "r²SCAN+rVV10 single point for the elastic constants, 8 runs (5 atoms): from 5 s (48 k-points) to 8 s (288 k-points) on 4 vCPUs, summing to 52 s.", "Together these used 24 vCPU-minutes."]}}